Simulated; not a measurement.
{"formula": "Ba2HgBiAs", "space_group": "Cmc2_1", "property": "relaxed structure and formation energy", "method": {"name": "r²SCAN+rVV10", "program": "our DFT code"}, "notes": ["A learned potential took the relaxation's first steps, and DFT finished it. No distortion of lower symmetry was looked for, except any that an order of spins or orbitals brings, so the crystal may be unstable against one.", "The hull is built from a list of measured and predicted phases of these elements, in the same method. Most of those were relaxed by a learned potential and then loosely by DFT, which in a few left the potential's cell as it was.", "Without spin–orbit coupling, which lowers free atoms of Tl, Pb, Bi and Po, the cohesive energy is too high.", "A label such as Ba1 counts that element's sites, in the structure's order.", "Our list of phases has no other structure of this formula, so none was compared."], "caution": "Some of these results are doubtful; see the notes after them.", "structure": {"cell": {"a": 4.82, "b": 17.417, "c": 8.412}, "sites": [["Ba", "4a", 0, 0.0309, 0], ["Ba", "4a", 0, 0.2252, 0.3822], ["Hg", "4a", 0, 0.4082, 0.1641], ["Bi", "4a", 0, 0.4212, 0.7903], ["As", "4a", 0, 0.1657, 0.7449]], "relaxed_in": "r²SCAN+rVV10", "before_relaxation": {"source": "a calculated one from the Open Quantum Materials Database", "space_group": "Cmc2_1", "cell": {"a": 4.847, "b": 17.755, "c": 8.56}, "sites": [["Ba", "4a", 0, 0.0352, 0], ["Ba", "4a", 0, 0.221, 0.3808], ["Hg", "4a", 0, 0.4057, 0.1659], ["Bi", "4a", 0, 0.4248, 0.7953], ["As", "4a", 0, 0.1702, 0.7465]]}}, "values": {"formation_energy_eV_per_atom": -1.003, "energy_above_hull_meV_per_atom": 10, "cohesive_energy_eV_per_atom": 3.16, "band_gap_eV": 0.0, "states_at_fermi_level_per_eV_per_atom": 0.012, "unenhanced_sommerfeld_coefficient_mJ_per_K2_per_mol_of_atoms": 0.03, "density_g_per_cm3": 7.14, "volume_Å3_per_atom": 35.31, "magnetic_order": "none", "formation_energy_with_spin_orbit_eV_per_atom": -1.018, "band_gap_with_spin_orbit_eV": 0.0, "states_at_fermi_level_with_spin_orbit_per_eV_per_atom": 0.017, "dimensions_of_bonding": 3, "is_polar": true, "nearest_neighbours_Å": {"Hg–As": 2.82, "Hg–Bi": 3.15, "Ba–As": 3.18}, "neighbours": {"Ba1": "1 As at 3.18 Å, 2 Hg at 3.50 Å and 4 Bi (2 at 3.53 and 2 at 3.55 Å) [1 more As at 4.00 Å]", "Ba2": "3 As (1 at 3.22 and 2 at 3.28 Å) and 2 Bi at 3.59 Å", "Hg": "2 As at 2.82 Å (118° apart), 2 Bi at 3.15 and 3.16 Å and 2 Ba at 3.50 Å", "Bi": "2 Hg at 3.15 and 3.16 Å (114° apart) and 6 Ba (2 at 3.53, 2 at 3.55 and 2 at 3.59 Å)", "As": "2 Hg at 2.82 Å (118° apart) and 4 Ba (1 at 3.18, 1 at 3.22 and 2 at 3.28 Å)"}, "lowest_mixture_of_other_formulas": [{"formula": "Ba2HgAs2", "space_group": "Cmc2_1", "share_of_atoms": 0.5, "formation_energy_eV_per_atom": -1.093, "structure_is_by_analogy": true}, {"formula": "Ba2HgBi2", "space_group": "Pbcm", "share_of_atoms": 0.5, "formation_energy_eV_per_atom": -0.933, "structure_is_from": "Alexandria"}], "energy_above_that_mixture_meV_per_atom": 10}, "notes_on_the_results": {"notes": ["The values with spin–orbit coupling rest on a further run, with no atom moved. All the others leave it out. In our tests on six compounds, our DFT code and VASP differed by 0.01 eV per atom on average in the coupling's effect on the formation energy. The coupling's change in the states at the Fermi level is only rough, above all near a band's edge, since its tetrahedra aren't corrected for the bands' curvature.", "The states at the Fermi level are averaged over about 0.1 eV. The mesh of k-points doesn't resolve so few, so they and the Sommerfeld coefficient are only rough.", "Through its 1 As, Ba1 shares corners with 3 Ba (Ba–As–Ba 101 to 151°). Through its 3 As, Ba2 shares corners with 9 Ba (Ba–As–Ba 95 to 151°). That count leaves out Hg and Bi.", "The formation energy is relative to bcc Ba, solid Hg, rhombohedral Bi and grey As.", "No moments survive from a start with parallel spins.", "Any gap is under 0.05 eV, as the valence and conduction bands touch or nearly do. They are at most 0.01 eV apart.", "With spin–orbit coupling it has no gap, as the valence and conduction bands overlap by at least 0.11 eV. Without it there is none, as they touch.", "Its bands, in r²SCAN+rVV10, touch or overlap only slightly, and that functional can close a real gap."], "on_the_method": {"known_error": "On compounds with a large volume per atom in our tests, it missed measured formation enthalpies by 0.06 eV per atom and volumes by 1.7% on average. Its competing phases and elements may have used any of our builds. Put on one zero, their energies agreed within 0.13 meV per atom in nine of ten, but about one magnetic run in fifty ended in another state."}}, "run_times": {"relaxation_and_ground_state": ["The learned potential PET-MAD, first guess at the structure, which DFT may not use (10 atoms): 11 s on 4 vCPUs (Intel Xeon).", "Our DFT code, r²SCAN+rVV10 single point, 2 runs (10 atoms): 24 s (24 k-points, spin-polarised) and 27 s (120 k-points, light settings) on 4 vCPUs (Intel Xeon).", "Our DFT code, r²SCAN+rVV10 single point, 2 runs (10 atoms): 14 s (192 k-points) and 28 s (120 k-points, spin-polarised, light settings) on 16 vCPUs (Intel Xeon).", "Our DFT code, r²SCAN+rVV10 relaxation, 2 runs (10 atoms): 13 s (48 k-points, 6 steps) and 36 s (240 k-points, 4 steps) on 16 vCPUs (Intel Xeon).", "Our DFT code, r²SCAN+rVV10 single point with band energies, 5 runs (10 atoms, 144 k-points): from 15 s (bands at 15 k-points) to 64 s (bands at 385 k-points) on 16 vCPUs (Intel Xeon), summing to 2.6 min.", "Our DFT code, r²SCAN+rVV10 single point with density of states (10 atoms, 48 k-points, 384-point k-mesh for the density of states): 35 s on 16 vCPUs (Intel Xeon).", "Our DFT code, r²SCAN+rVV10+SOC single point with density of states (10 atoms, 48 k-points, 384-point k-mesh for the density of states): 2.9 min on 16 vCPUs (Intel Xeon).", "Our DFT code, r²SCAN+rVV10+SOC single point with band energies, 2 runs (10 atoms, 48 k-points): 14 s (bands at 13 k-points) and 65 s (with a search for the band edges over many further k-points) on 16 vCPUs.", "Together these used 2.4 vCPU-hours."]}}